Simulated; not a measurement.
{"formula": "Rb3BiV2O8", "space_group": "P-3m1", "property": "band gap", "method": {"name": "HSE06, without phonons or spin–orbit coupling, but for the values that name the coupling", "program": "dft"}, "notes": ["The change that spin–orbit coupling makes to the gap is from HSE06 made self-consistent with it."], "structure": {"cell": {"a": 6.068, "c": 7.873}, "sites": [["Rb", "1a", 0, 0, 0], ["Rb", "2d", "1/3", "2/3", 0.3076], ["Bi", "1b", 0, 0, 0.5], ["V", "2d", "1/3", "2/3", 0.7531], ["O", "2d", "1/3", "2/3", 0.9621], ["O", "6i", 0.1776, 0.8224, 0.6782]], "relaxed_in": "r²SCAN", "starting_structure": "a calculated one, made by putting other elements into a structure from the Materials Project or the Crystallography Open Database and relaxing it with the learned potential PET-OMat"}, "values": {"band_gap_eV": 4.6, "gap_type": "indirect", "valence_top_at": "H", "conduction_bottom_at": "L", "least_direct_gap_eV": 4.65, "least_direct_gap_at": "H", "band_gap_with_spin_orbit_eV": 4.06, "gap_type_with_spin_orbit": "direct, or nearly so", "least_direct_gap_with_spin_orbit_eV": 4.06}, "ground_state": {"method": "r²SCAN", "program": "dft", "energy_above_hull_meV_per_atom": 0, "band_gap_eV": 3.7, "band_gap_with_spin_orbit_eV": 3.27, "magnetic_order": "none"}, "notes_on_the_results": {"on_the_method": {"known_error": "In our tests on 35 oxides of early transition metals to which it gave over 4 eV, HSE06's gap was always wider than the measured one, mostly an edge of absorption, by 1.0 eV on average."}}, "run_times": {"this_property": ["HSE06 single point with band energies, 2 runs (14 atoms, 18 k-points): 14 s (bands at 1 k-point) and 22 s (bands at 3 k-points) on 16 vCPUs (Intel Xeon).", "HSE06+SOC single point with band energies (14 atoms, 18 k-points, bands at 1 k-point): 88 s on 16 vCPUs (Intel Xeon).", "Together these used 33 vCPU-minutes."]}}